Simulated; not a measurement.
{"formula": "Ag3PO4", "space_group": "R3c", "property": "refractive index and optical absorption", "method": {"name": "r²SCAN by independent particles, moved to HSE06's gap, without excitons, local fields, phonons or spin–orbit coupling", "program": "dft", "known_error": "In our tests on 54 crystals with direct gaps over 1.2 eV, it missed the refractive index measured below the gap by 3% on average, while Abbe numbers were about a quarter too high, and absorption near the edge was often only half the measured."}, "notes": ["The onsets share the error of HSE06's gap. In our tests on 80 compounds of Cu or Ag, HSE06 missed the measured gap by 0.35 eV on average, and was usually too narrow.", "The remaining notes are on the crystal's structure and ground state.", "r²SCAN puts Cu's and Ag's filled d levels too high, so such a compound's gap is typically 0.8 to 1.5 eV too narrow, and can close."], "caution": "Some of these results are doubtful; see the notes after them.", "structure": {"cell": {"a": 8.51, "c": 10.457}, "sites": [["Ag", "18b", 0.0337, 0.2652, 0], ["P", "6a", 0, 0, 0.2318], ["O", "6a", 0, 0, 0.0815], ["O", "18b", 0.087, 0.1984, 0.2785]], "relaxed_in": "r²SCAN", "starting_structure": "a calculated one from the Alexandria database"}, "values": {"refractive_index_at_long_wavelengths": 1.97, "electronic_permittivity": 3.89, "refractive_index_at_589_nm": 2.04, "refractive_index_at_589_nm_by_polarisation": {"across c": 2.04, "along c": 2.05}, "birefringence_at_long_wavelengths": 0.005, "birefringence_at_589_nm": 0.007, "abbe_number": null, "onset_of_direct_absorption_at_1_per_μm_eV": 2.58, "onset_above_band_gap_eV": 0.56, "onset_of_direct_absorption_at_10_per_μm_eV": 4.46, "direct_absorption_at_589_nm_per_μm": 0, "efficiency_of_an_ideal_solar_cell_0.5_μm_thick_by_direct_absorption_percent": 9.3}, "measured": ["Measured on Ag3PO4 (cubic, H2_1 type): refractive index 1.975 (at 589 nm).", "Measured on Ag3PO4 (P-43n): refractive index 1.975 (powder, at 589 nm, grain immersion in index oils).", "Measured on Ag3PO4 (cubic H2_1, P-43n): refractive index 1.975 (at 589 nm)."], "ground_state": {"method": "r²SCAN", "program": "dft", "energy_above_hull_meV_per_atom": 10, "magnetic_order": "none"}, "notes_on_the_results": {"notes": ["Every transition is moved up by 1.10 eV, which makes the least direct gap 2.18 eV, as in HSE06. The band gap in HSE06 is 2.02 eV, and without phonons nothing is absorbed between the two.", "The transition across r²SCAN's least direct gap, at Γ, is weak: its Kane energy 2|p|²/m is 0.04 eV, as a mean over polarisations (0.06 across c and 0.00 along c). That is summed over the 2 transitions within about 0.03 eV of the lowest. No transition at that point up to 3.0 eV higher has a mean Kane energy of 1 eV.", "Direct absorption that is under 1 per μm, but can still matter in a thick piece, begins at the least direct gap of 2.18 eV.", "Up to 9 eV, the mean ε₂, smoothed, has a peak of 3.7 at 7.6 eV.", "The mean index rises by 0.0802 from 656 to 486 nm, for an Abbe number of 13.0, which doesn't count, since the crystal absorbs at or near those wavelengths.", "Sunlight (AM1.5G) offers 14.2 mA/cm² above the band gap of 2.02 eV, of which a film 500 nm thick on a mirror, with no reflection at its front, absorbs 6.0 by direct transitions. With only the radiative loss of a perfect absorber with that gap, a film's efficiency would be 9.3%. That is as uncertain as the absorption near the edge.", "The shift exceeds the gap that it corrects, so the strength of the absorption near the edge is uncertain.", "The remaining notes are on the crystal's structure and ground state.", "The crystal lies 10 meV per atom above another structure of this formula, one built by analogy with a form of Ag₃VO₄, in space group C2/c."]}, "run_times": {"this_property": ["HSE06 single point with band energies (16 atoms, 80 k-points, bands at 1 k-point): 42 s on 16 vCPUs (AMD EPYC).", "r²SCAN single point with independent-particle optics, 2 runs (16 atoms, 128 k-points): 26 s (1 k-point for the optics, 21 empty bands) and 16 min (48 empty bands) on 4 vCPUs.", "Together these used 77 vCPU-minutes."]}}